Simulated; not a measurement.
{"formula": "Tm4B3C4", "space_group": "P-1", "property": "plasma frequency and Fermi velocity", "method": {"name": "r²SCAN", "program": "Our DFT code and BoltzTraP2 26.3.1", "known_error": "In our tests on 28 metals, its plasma frequencies missed the measured ones by 13% in the median and were mostly too high, most of all in the magnets Fe and FeSn, at 1.7 and 2.6 times the measured."}, "notes": ["BoltzTraP2 interpolated the bands from 781 irreducible k-points. The sums over the Fermi surface are at 300 K, without spin–orbit coupling. The plasma frequency is Drude's, unscreened. All electrons are taken to have one mean free path λ, which isn't calculated. Correlations that make electrons heavier are left out.", "The remaining notes are on the crystal's structure and ground state.", "Tm is calculated as trivalent, with its 4f electrons held in the core, so their moment and levels are left out. Its PAW file is pslibrary's, regenerated with an added f projector that was set by agreement with VASP."], "values": {"plasma_frequency_eV": 3.36, "rms_fermi_velocity_1e5_m_per_s": 5.99, "resistivity_times_mean_free_path_1e-16_ohm_m2": 27.5, "lowest_plasma_frequency_eV": 1.91, "highest_plasma_frequency_eV": 4.07, "resistivity_times_mean_free_path_along_best_axis_1e-16_ohm_m2": 19.8, "resistivity_times_mean_free_path_along_worst_axis_1e-16_ohm_m2": 88.4}, "structure": {"cell": {"a": 3.437, "b": 3.529, "c": 11.8, "alpha": 92.59, "beta": 96.72, "gamma": 90.1}, "sites": [["Tm", "2i", 0.1903, 0.9778, 0.3496], ["Tm", "2i", 0.3967, 0.5506, 0.8592], ["B", "1a", 0, 0, 0], ["B", "2i", 0.2641, 0.5061, 0.5411], ["C", "2i", 0.0991, 0.9414, 0.1217], ["C", "2i", 0.3169, 0.5253, 0.6688]], "relaxed_in": "r²SCAN", "starting_structure": "a calculated one from the Materials Project"}, "ground_state": {"method": "r²SCAN", "program": "our DFT code", "energy_above_hull_meV_per_atom": 0, "magnetic_order_without_4f_moments": "none"}, "notes_on_the_results": {"notes": ["The plasma frequency is 4.07 eV along a, 3.70 along b and 1.91 normal to the ab plane, with a root mean square of 3.36. On their own k-mesh, these sums have 0.16 states per eV and atom at the Fermi level.", "The resistivity times λ is 19.8 × 10⁻¹⁶ Ω m² along a, 21.1 along b and 88.4 normal to the ab plane, with a harmonic mean of 27.5."]}, "run_times": {"this_property": ["Our DFT code, r²SCAN single point with band energies, 3 runs (11 atoms, 360 k-points): from 13 s (bands at 271 k-points) to 23 s (bands at 781 k-points) on 16 vCPUs (AMD EPYC), summing to 55 s.", "BoltzTraP2, band interpolation and Boltzmann transport, 2 runs (11 atoms, 5 bands): 5 s (271 irreducible k-points) and 6 s (781 irreducible k-points) on 4 vCPUs (AMD EPYC).", "Together these used 15 vCPU-minutes."]}}